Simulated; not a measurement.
{"formula": "Sr2Au2Al", "space_group": "Fdd2", "property": "Bader charges", "method": {"name": "r²SCAN, with Bader's analysis of the density", "program": "our DFT code", "known_error": "In our tests on over 100 crystals, our DFT code's and VASP's mean charges of an element differed by 0.01 e in the median, and by about 0.3 e at most, in perchlorates, where our DFT code's match a calculation with all the electrons."}, "notes": ["A Bader charge is not an oxidation state: in a salt it's usually smaller, and in an alloy it also counts how the atoms share the space.", "Our own script averages the atoms' charges, and gives any maximum of the density on a bond between two like atoms of a non-metal or metalloid to those atoms.", "Electrons between the atoms, as in an electride, count as an atom's unless the density has a maximum there.", "The values leave out spin–orbit coupling."], "structure": {"cell": {"a": 11.148, "b": 15.75, "c": 6.097}, "sites": [["Sr", "16b", 0.0834, 0.2024, 0], ["Au", "16b", 0.0909, 0.1295, 0.4935], ["Al", "8a", 0, 0, 0.2793]], "relaxed_in": "r²SCAN", "starting_structure": "a calculated one, made by putting other elements into a structure from the Materials Project or the Crystallography Open Database and relaxing it with the learned potential PET-OMat"}, "values": {"mean_charges_e": {"Sr": 1.35, "Au": -1.84, "Al": 0.98}, "mean_basin_volumes_Å3": {"Sr": 21.2, "Au": 36.5, "Al": 18.4}}, "ground_state": {"method": "r²SCAN", "program": "our DFT code", "energy_above_hull_meV_per_atom": 37, "magnetic_order": "none"}, "run_times": {"this_property": ["Our DFT code, r²SCAN single point with Bader charges (10 atoms, 375 k-points): 74 s on 4 vCPUs (AMD EPYC)."]}}